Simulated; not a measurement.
{"formula": "LaNiIrO6", "space_group": "P312", "property": "a calculation that gave no result", "of": {"calculation": "a core-hole calculation", "settings": {"element": "Ir", "functional": "hse06"}}, "method": {"name": "a core-hole calculation in HSE06, for the crystal as relaxed in r²SCAN+U (U = 2.4 eV on Ni)", "program": "dft"}, "notes": ["The remaining notes are on the crystal's structure and ground state.", "With spin–orbit coupling a gap in r²SCAN+U is usually too narrow, so it needn't be nearer the real one than the gap without.", "The magnetic orders were compared without spin–orbit coupling, which is strong on Ir, and can change which is lowest.", "r²SCAN+U can choose the wrong magnetic order, or give one to a crystal that really has none."], "caution": "The crystal's structure or ground state is in some doubt; see the notes after the results.", "structure": {"cell": {"a": 5.102, "c": 5.193}, "sites": [["La", "1a", 0, 0, 0], ["Ni", "1d", "1/3", "2/3", 0.5], ["Ir", "1f", "2/3", "1/3", 0.5], ["O", "6l", 0.3718, 0.0044, 0.7056]], "relaxed_in": "r²SCAN+U (U = 2.4 eV on Ni)", "starting_structure": "a calculated one from the Alexandria database"}, "ground_state": {"method": "r²SCAN+U", "program": "dft", "energy_above_hull_meV_per_atom": 42, "magnetic_order": "antiferromagnetic", "kind_of_order_is_decided_in_this_method": false}, "notes_on_the_results": {"notes": ["The DFT code gave no binding energy, since with the hole the supercell's moments or occupations changed by more than it allows for a hole.", "The remaining notes are on the crystal's structure and ground state.", "The magnetic order is undecided, since the states that were compared may fill their orbitals differently.", "In its magnetic order, a distortion strains the crystal by up to 1.6% and shifts atoms by up to 0.06 Å, which is averaged out in the structure that is given.", "The crystal has moments on Ir, which has no U, and in our tests on such compounds the gap in r²SCAN+U was typically a third of HSE06's."]}, "run_times": {"this_calculation": ["HSE06 single point (18 atoms, 32 k-points, spin-polarised): 7.0 min on 16 vCPUs (AMD EPYC).", "PBEsol+U DFPT permittivity and Born charges with their ground state (18 atoms, 150 k-points, further k-points of its own for the field's response, spin-polarised): 2.0 min on 16 vCPUs (AMD EPYC).", "pydefect, image-charge correction: 2 s on 4 vCPUs (AMD EPYC).", "HSE06 ΔSCF core-level binding energy from a ground state and a core-hole run, with its final state rejected (72 atoms, 8 k-points, spin-polarised): 2.1 h on 32 vCPUs (Intel Xeon).", "Together these used 68 vCPU-hours."]}}